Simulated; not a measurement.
{"formula": "Ba6Au3Ga", "space_group": "P2_1/m", "property": "Mössbauer parameters", "of": {"nucleus": "197Au"}, "method": {"name": "r²SCAN", "program": "dft", "known_error": "Those of linear gold(I) were 11 to 38% too small, and those of square-planar gold(III) up to 1.9 mm/s off, most of all where the measured one is near zero. These runs use the DFT code's usual PAW data, as the ground state did."}, "notes": ["The hyperfine field rests on the calculated magnetic order, leaves out its orbital and dipolar parts, which can be as large, and isn't given as a value. It has hardly been tested at this nucleus, and may be several times off.", "Spin–orbit coupling is left out, which can move the gradients at and beside Au. In our tests it moved some heavy elements' by next to nothing, and Bi's in Bi₂Se₃ by over half.", "The gradients are those of the magnetic state, whose order, uneven filling of the orbitals or slight distortion can give a site a gradient or an asymmetry that the structure's symmetry forbids.", "The line was fitted to shifts from −1.47 to +2.45 mm/s, so one outside that range may be further off."], "caution": "Some of these results are doubtful; see the notes after them.", "values": {"sites": {"Au1": {"isomer_shift_mm_per_s": null, "quadrupole_splitting_mm_per_s": 0.35, "Vzz_1e21_V_per_m2": 3.3, "asymmetry": 0.15, "Vzz_axis": "at 46° to its shortest bond (to Ba)", "contact_hyperfine_field_T": null}, "Au2": {"isomer_shift_mm_per_s": null, "quadrupole_splitting_mm_per_s": 0.45, "Vzz_1e21_V_per_m2": 4.0, "asymmetry": 0.62, "Vzz_axis": "at 50° to its shortest bond (to Ba)", "contact_hyperfine_field_T": null}, "Au3": {"isomer_shift_mm_per_s": null, "quadrupole_splitting_mm_per_s": -1.22, "Vzz_1e21_V_per_m2": -11.3, "asymmetry": 0.36, "Vzz_axis": "at 89° to its shortest bond (to Ba)", "contact_hyperfine_field_T": null}}}, "structure": {"cell": {"a": 13.478, "b": 4.726, "c": 13.976, "beta": 109.1}, "sites": [["Ba", "2e", 0.0278, 0.25, 0.388], ["Ba", "2e", 0.1046, 0.25, 0.9414], ["Ba", "2e", 0.3838, 0.25, 0.541], ["Ba", "2e", 0.5758, 0.25, 0.9014], ["Ba", "2e", 0.7008, 0.25, 0.2438], ["Ba", "2e", 0.7615, 0.25, 0.7282], ["Au", "2e", 0.064, 0.25, 0.1654], ["Au", "2e", 0.3415, 0.25, 0.9234], ["Au", "2e", 0.8121, 0.25, 0.4973], ["Ga", "2e", 0.4503, 0.25, 0.2972]], "relaxed_in": "r²SCAN", "starting_structure": "a calculated one from the Alexandria database"}, "ground_state": {"method": "r²SCAN", "program": "dft", "energy_above_hull_meV_per_atom": 52, "magnetic_order": "antiferromagnetic", "kind_of_order_is_decided_in_this_method": false}, "notes_on_the_results": {"notes": ["The parameters are for atoms at rest. Velocities are for the γ ray of 77.3 keV. The splitting has the sign of eQVzz, for the ground level's tabulated quadrupole moment Q of +547 mb (Stone, IAEA, INDC(NDS)-0833, 2021). A site's number counts its element's sites in the structure's order.", "At Au1 the isomer shift comes out as +8.62 mm/s.", "At Au1, a coarser mesh of k-points changes the quadrupole splitting by 0.02 mm/s.", "At Au1 the calculation gives a contact hyperfine field of size 2.2 T.", "At Au2 the isomer shift comes out as +8.86 mm/s.", "At Au2, a coarser mesh of k-points changes the quadrupole splitting by 0.02 mm/s.", "At Au2 the calculation gives a contact hyperfine field of size 0.9 T.", "At Au3 the isomer shift comes out as +7.83 mm/s.", "At Au3 the calculation gives a contact hyperfine field of size 1.5 T.", "The isomer shift is against a source in Pt, from the density at the nucleus by a straight line that is fitted to the measured shifts of 12 sites. It misses those by nearly a fifth of their range, so the shift isn't given as a value.", "The remaining notes are on the crystal's structure and ground state.", "The crystal's relaxation moved far from the starting structure.", "The magnetic order is undecided, since the lowest states are too close to rank with confidence. Only some starts reach its moments, and DFT often gives such a metal moments that the real one lacks, so this one's may not be real."]}, "run_times": {"this_property": ["r²SCAN single point with electric field gradients (40 atoms, 72 k-points, spin-polarised): 11 min on 60 vCPUs (Intel Xeon).", "r²SCAN single point with electric field gradients on a coarser k-mesh as a check (40 atoms, 36 k-points, spin-polarised): 11 min on 16 vCPUs (Intel Xeon).", "Together these used 14 vCPU-hours."]}}